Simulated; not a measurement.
{"formula": "La4CuAu2Sb8", "space_group": "I-42m", "property": "electric field gradients and quadrupole couplings", "method": {"name": "r²SCAN+rVV10", "program": "dft", "known_error": "These runs use's own PAW data, which differ from the ground state's."}, "notes": ["The gradients are for atoms at rest. Vzz is the tensor's principal value of largest size. A coupling is the size of eQVzz/h, for the isotope's tabulated quadrupole moment Q (Stone, IAEA, INDC(NDS)-0833, 2021). A site's number counts its element's sites in the structure's order.", "Spin–orbit coupling is left out, which can move the gradients at and beside Au and Sb. In our tests it moved some heavy elements' by next to nothing, and Bi's in Bi₂Se₃ by over half."], "caution": "Some of these results are doubtful; see the notes after them.", "structure": {"cell": {"a": 6.318, "c": 20.369}, "sites": [["La", "8i", 0.2506, 0.2506, 0.1232], ["Cu", "2a", 0, 0, 0], ["Au", "4c", 0, 0.5, 0], ["Sb", "4d", 0, 0.5, 0.25], ["Sb", "4e", 0, 0, 0.2498], ["Sb", "8i", 0.2483, 0.2483, 0.923]], "relaxed_in": "r²SCAN+rVV10", "starting_structure": "a calculated one, made by putting other elements into a structure from the Materials Project or the Crystallography Open Database and relaxing it with the learned potential PET-OMat"}, "values": {"sites": {"La": {"Vzz_1e21_V_per_m2": 1.52, "asymmetry": 0.83, "isotope": "139La", "quadrupole_coupling_size_MHz": 7.6, "highest_NQR_line_MHz": 1.51}, "Cu": {"Vzz_1e21_V_per_m2": -0.79, "asymmetry": 0.0, "isotope": "63Cu", "quadrupole_coupling_size_MHz": 4.2, "highest_NQR_line_MHz": 2.1}, "Au": {"Vzz_1e21_V_per_m2": -2.93, "asymmetry": 0.35, "Vzz_axis": "at right angles to c", "isotope": "197Au", "quadrupole_coupling_size_MHz": 38.8, "highest_NQR_line_MHz": 19.8}, "Sb1": {"Vzz_1e21_V_per_m2": -41.8, "asymmetry": 0.0, "isotope": "121Sb", "quadrupole_coupling_size_MHz": 549, "highest_NQR_line_MHz": 165}, "Sb2": {"Vzz_1e21_V_per_m2": -43.0, "asymmetry": 0.02, "isotope": "121Sb", "quadrupole_coupling_size_MHz": 564, "highest_NQR_line_MHz": 169}, "Sb3": {"Vzz_1e21_V_per_m2": -15.3, "asymmetry": 0.81, "isotope": "121Sb", "quadrupole_coupling_size_MHz": 201, "highest_NQR_line_MHz": 54.8}}}, "ground_state": {"method": "r²SCAN+rVV10", "program": "dft", "energy_above_hull_meV_per_atom": 21, "magnetic_order": "none"}, "notes_on_the_results": {"notes": ["By Löwdin's projections in the DFT code, Au's d orbitals hold 9.63 electrons, and dxy + dx²−y² − (dxz + dyz)/2 − dz² is −0.01, with z along the axis of Vzz. These counts move charge from anions to cations, so they compare only between sites with like neighbours, and to about 0.03 electron. A positive imbalance makes Vzz more positive, but uneven p orbitals, which aren't counted, often outweigh it.", "The gradient at Au is less sure than the known error says. Those of linear gold(I) were 11 to 38% too small, and those of square-planar gold(III) up to 1.9 mm/s off, most of all where the measured one is near zero.", "At La, Cu, Sb1, Sb2 and Sb3, a coarser mesh of k-points may change the gradient by up to a quarter, or by 0.04 × 10²¹ V/m² where it is small.", "Where the asymmetry is near 1, Vzz's sign and axis say little."]}, "run_times": {"this_property": ["r²SCAN+rVV10 single point with electric field gradients (15 atoms, 512 k-points): 6.1 min on 4 vCPUs (Intel Xeon).", "r²SCAN+rVV10 single point with electric field gradients on a coarser k-mesh as a check (15 atoms, 243 k-points): 73 s on 4 vCPUs (Intel Xeon).", "r²SCAN+rVV10 single point (15 atoms, 243 k-points): 39 s on 16 vCPUs (AMD EPYC).", "Together these used 40 vCPU-minutes."]}}